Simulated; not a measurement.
{"formula": "FeNbTe3", "space_group": "P2_1/m", "property": "relaxed structure and formation energy", "method": {"name": "r²SCAN+rVV10", "program": "dft", "known_error": "On layered crystals in our tests, it missed measured formation enthalpies by 0.08 eV per atom and volumes by 1.9% on average. Its competing phases and elements may have used any of our builds. Put on one zero, their energies agreed within 0.13 meV per atom in nine of ten, but about one magnetic run in fifty ended in another state."}, "notes": ["A learned potential took the relaxation's first steps, and DFT finished it. No distortion of lower symmetry was looked for, except any that an order of spins or orbitals brings, so the crystal may be unstable against one.", "The values with spin–orbit coupling rest on a further run, with no atom moved and the spins started along c. All the others leave it out.", "The hull is built from a list of measured and predicted phases of these elements, in the same method. Most of those were relaxed by a learned potential and then loosely by DFT, which in a few left the potential's cell as it was.", "In our tests the cohesive energies of 22 transition metals missed by 0.4 eV per atom on average, and a compound carries its elements' errors in proportion.", "A label such as Te1 counts that element's sites, in the structure's order.", "The formation energy is relative to ferromagnetic bcc Fe, bcc Nb and trigonal Te.", "Our list of phases has no other structure of this formula, so none was compared.", "r²SCAN's large moments can open a gap in a chalcogenide or pnictide of Fe, Co or Ni that is really a metal, as FeSe is, though a real gap may also be over twice as wide.", "r²SCAN+rVV10 can choose the wrong magnetic order, or give one to a crystal that really has none."], "structure": {"cell": {"a": 7.615, "b": 3.689, "c": 10.475, "beta": 114.43}, "sites": [["Fe", "2e", 0.0354, 0.25, 0.4036], ["Nb", "2e", 0.9625, 0.25, 0.8028], ["Te", "2e", 0.2291, 0.25, 0.6777], ["Te", "2e", 0.3239, 0.25, 0.3401], ["Te", "2e", 0.7813, 0.25, 0.9977]], "relaxed_in": "r²SCAN+rVV10", "before_relaxation": {"source": "a calculated one, made by putting other elements into a structure from the Materials Project or the Crystallography Open Database and relaxing it with the learned potential PET-OMat", "space_group": "P2_1/m", "cell": {"a": 8.125, "b": 3.556, "c": 10.494, "beta": 112.01}, "sites": [["Fe", "2e", 0.0239, 0.25, 0.4143], ["Nb", "2e", 0.968, 0.25, 0.7951], ["Te", "2e", 0.2257, 0.25, 0.6783], ["Te", "2e", 0.299, 0.25, 0.3435], ["Te", "2e", 0.7992, 0.25, 0.9985]]}}, "values": {"formation_energy_eV_per_atom": -0.363, "energy_above_hull_meV_per_atom": 6, "cohesive_energy_eV_per_atom": 4.21, "band_gap_eV": 0.08, "gap_is_direct": false, "least_direct_gap_eV": 0.16, "density_g_per_cm3": 6.59, "volume_Å3_per_atom": 26.79, "magnetic_order": "antiferromagnetic", "kind_of_order_is_decided_in_this_method": true, "net_moment_μB_per_formula_unit": 0.0, "formation_energy_with_spin_orbit_eV_per_atom": -0.359, "band_gap_with_spin_orbit_eV": 0.07, "dimensions_of_bonding": 2, "is_polar": false, "nearest_neighbours_Å": {"Fe–Te": 2.55, "Nb–Te": 2.77}, "neighbours": {"Fe": "4 Te (1 at 2.55, 2 at 2.60 and 1 at 2.63 Å), 2 Nb at 2.85 Å and 2 Fe at 2.95 Å [FeTe₄ tetrahedron, angles 90 to 123°]", "Nb": "6 Te at 2.77 to 2.90 Å and 2 Fe at 2.85 Å [NbTe₆ octahedron, angles 80 to 108°]", "Te1": "3 Fe (2 at 2.60 and 1 at 2.63 Å) and 1 Nb at 2.84 Å", "Te2": "1 Fe at 2.55 Å and 2 Nb at 2.77 Å", "Te3": "3 Nb (2 at 2.86 and 1 at 2.90 Å)"}, "shortest_distances_of_other_pairs_Å": {"Nb–Nb": 3.69}, "lowest_mixture_of_other_formulas": [{"formula": "NbTe2", "space_group": "C2/m", "share_of_atoms": 0.6, "formation_energy_eV_per_atom": -0.547, "structure_is_from": "the Materials Project"}, {"formula": "FeTe", "space_group": "Cmme", "share_of_atoms": 0.4, "formation_energy_eV_per_atom": -0.103, "structure_is_from": "the Materials Project"}], "energy_above_that_mixture_meV_per_atom": 6}, "notes_on_the_results": {"notes": ["Through its 4 Te, Fe shares edges with 2 Fe and 2 Nb, and corners with 2 Fe (Fe–Te–Fe 90°) and 1 Nb. Through its 6 Te, Nb shares edges with 2 Fe and 4 Nb, and a corner with 1 Fe.", "The strongest bonds, judged by their lengths, form layers, and the shortest contact between those is Te–Te at 3.79 Å.", "The band gap is indirect, from the zone-boundary point k = (0.5, 0, 0) to a point near k = (0.49, 0.05, 0). At their nearest, the two edges' k-points lie 0.09 Å⁻¹ apart. The least direct gap lies at a point near k = (0.2, 0, −0.02). Here k is in the reciprocal axes of the conventional cell.", "Spin–orbit coupling changes the gap by at most a third, and on average narrows the direct gaps by under a third of the least one, so the bands are taken not to be inverted by it."]}, "run_times": {"relaxation_and_ground_state": ["r²SCAN+rVV10 single point (10 atoms, 40 k-points, spin-polarised): 49 s on 4 vCPUs (AMD EPYC).", "r²SCAN+rVV10 single point, 8 runs (10 atoms, spin-polarised, light settings): from 19 s (120 k-points) to 35 s (144 k-points) on 16 vCPUs (AMD EPYC), summing to 3.1 min.", "r²SCAN+rVV10 relaxation, 14 runs (spin-polarised): from 26 s (20 atoms, 36 k-points, 7 steps) to 2.0 min (20 atoms, 80 k-points, 8 steps) on 16 vCPUs (AMD EPYC), summing to 15 min.", "r²SCAN+rVV10 single point (10 atoms, 120 k-points, light settings): 29 s on 4 vCPUs (AMD EPYC).", "r²SCAN+rVV10 single point, 22 runs (spin-polarised, light settings): from 8 s (10 atoms, 120 k-points) to 52 s (20 atoms, 72 k-points) on 16 vCPUs (AMD EPYC), summing to 6.2 min.", "r²SCAN+rVV10 single point with band energies, 4 runs (10 atoms, spin-polarised): from 13 s (48 k-points, bands at 14 k-points) to 45 s (144 k-points, bands at 163 k-points) on 16 vCPUs (AMD EPYC), summing to 1.9 min.", "r²SCAN+rVV10+SOC single point with band energies, 2 runs (10 atoms, 48 k-points): 2.4 min (bands at 14 k-points) and 17 min (with a search for the band edges over many further k-points) on 16 vCPUs (AMD EPYC).", "Together these used 12 vCPU-hours."]}}